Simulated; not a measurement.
{"formula": "Zn3(PO4)2", "space_group": "P2_1/c", "property": "large polarons", "method": {"name": "r²SCAN, by Fröhlich's model and Feynman's solution of it, from the band masses, the Born charges and the vibrations at Γ", "program": "dft", "known_error": "In our tests on six simple semiconductors and halides, the electrons' coupling lay within 20% of the value that follows from measurements in five (listed by Devreese, arXiv:cond-mat/0004497) and was half of it in CuCl (whose measured phonon we took from memory), and holes, edges of d or f bands and compounds of Pb, Bi or Po weren't tested."}, "notes": ["Masses are in electron masses, at the polar phonons' energy from each band edge, and α is the Fröhlich coupling. The model leaves out short-range forces, which can trap a carrier whatever its α.", "Here k is in the reciprocal vectors of the cell that is given.", "The remaining notes are on the crystal's structure and ground state.", "The gap in r²SCAN is typically 20 to 30% too narrow, by our tests."], "caution": "Some of these results are doubtful; see the notes after them.", "structure": {"cell": {"a": 5.042, "b": 8.426, "c": 8.656, "beta": 119.97}, "sites": [["Zn", "2a", 0, 0, 0], ["Zn", "4e", 0.0419, 0.1386, 0.6187], ["P", "4e", 0.3367, 0.6912, 0.3046], ["O", "4e", 0.184, 0.6425, 0.7487], ["O", "4e", 0.1923, 0.5794, 0.1411], ["O", "4e", 0.2753, 0.6315, 0.4503], ["O", "4e", 0.3167, 0.1976, 0.1261]], "relaxed_in": "r²SCAN", "starting_structure": "a calculated one from the Materials Project"}, "values": {"electron_frohlich_coupling": 3.09, "electron_polaron_binding_meV": 154, "electron_polaron_mass_m_e": 0.85, "hole_frohlich_coupling": 7.31, "hole_polaron_binding_meV": null, "hole_polaron_mass_m_e": null, "mean_longitudinal_polar_phonon_meV": 48}, "ground_state": {"method": "r²SCAN", "program": "dft", "energy_above_hull_meV_per_atom": 0, "magnetic_order": "none"}, "notes_on_the_results": {"notes": ["ε∞ is 2.82 and ε₀ is 10.1, and 1/ε∞ − 1/ε₀, as a mean over directions, is 0.253. The longitudinal polar modes that screen most lie between 18 and 141 meV. One mean stands for them only roughly.", "Electrons, at Γ: the conductivity mass is 0.44, and α uses ⟨√m⟩² = 0.44. Summed over the polar modes, α is 3.09, and with a mean phonon of 48 meV the length √(ħ/2mω) is 13.4 Å. The polaron is bound by 154 meV, and its mass is 0.85.", "Holes, at the zone-boundary point k = (0.5, 0, 0): the conductivity mass is 2.2, and α uses ⟨√m⟩² = 2.6. Summed over the polar modes, α is 7.31, and with a mean phonon of 49 meV the length √(ħ/2mω) is 5.5 Å. The polaron is bound by 419 meV, and its mass is 160. With the band's anisotropy, the coupling is taken to add to the polaron's mass as α = 9.20 would in a round band. By direction and band, the masses run from about 1.1 to 8.3 or more, so one mass stands for them only roughly. The polaron's binding and mass count as no value, since so strongly coupled a carrier may well trap itself and hop, which a large polaron's model doesn't describe."]}, "run_times": {"this_property": ["r²SCAN DFPT Γ-point phonons, permittivity and Born charges with their ground state (26 atoms, 36 k-points, further k-points of its own for the field's response): 93 s on 16 vCPUs (AMD EPYC).", "r²SCAN single point with band energies, 2 runs (26 atoms, 36 k-points, bands at 105 k-points): 16 to 18 s each on 16 vCPUs (AMD EPYC).", "Together these used 34 vCPU-minutes."]}}